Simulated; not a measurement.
{"property": "binding of a point defect to a dislocation", "host": "Si", "host_structure": "diamond-cubic", "dislocation": "Lomer edge dislocation", "burgers_vector": "1/2⟨110⟩, 3.85 Å long", "line": "⟨110⟩", "glide_plane": "{001}", "form": "5/7 ring (rings as seen along the line)", "defect": "interstitial Li", "series": ["Interstitials at the Lomer edge dislocation in Si, by defect", "Interstitial Li at the dislocations of Si, by dislocation", "Interstitial Li at the Lomer edge dislocation in diamond-cubic elements, by host"], "definition": "The defect's energy in the perfect crystal less that at its best place found at the core, each over the same cell without it, so that a positive value means attraction. The defect is defined by the atoms added and removed, and may take any shape. The main value has the Fermi level at the middle of each method's own gap, and on each side the charge that HSE06 makes stable there, among those found. The cores' own bands keep their filling.", "cell": "A periodic cell of 560 atoms, 15.4 Å long along the line, has two straight dislocations of opposite sign. Each lies 19 Å from the nearest other, and the cell was strained to cancel its mean stress, except along the line. One dislocation takes the defect.", "method": "Plane-wave PAW DFT in our DFT code, at 0 K, with no vibrations or spin–orbit coupling. Every run has a cutoff of 330 eV (the middle of its fade, and below the program's default for many elements) and Gaussian smearing of 0.01 eV. r²SCAN relaxed the structures, at its own lattice. The values in HSE06 and a dielectric-dependent r²SCAN hybrid (8.5% exact exchange, which is 1/ε∞ in r²SCAN) are single points on those. Each supercell's energy follows our DFT code's search for lower electronic states, magnetic ones included. The reference is a perfect supercell of 576 atoms with the same length along the line. Forces are under 0.02 eV/Å, at the k-point (¼, ¼, ¼). Charged cells have Kumagai and Oba's correction, with r²SCAN's static permittivity (a mean of 11.7), and the two cells are aligned by the potential at the atoms farthest from the cores. A charge counts only where our own test finds its carriers bound to the defect, and not spread through the cell or along a core. A carrier that only a hybrid's own relaxation would trap is missed.", "search": "At the core the learned potential PET-MAD made 96 relaxations, from unlike hollows and other places and from random leaps. At each charge of the main search another learned potential relaxed 76 starts. In 56 more in all, the interstitial had changed places with a near atom. DFT relaxed 8 structures: the lowest of those, and at other charges its own lowest. The perfect crystal was searched likewise, with 2 in DFT.", "known_errors": "This kind of calculation missed its small check against measurements. In Si, r²SCAN binds neutral O 44% and neutral B 90% more strongly than measured, and neutral Au 53% more weakly, though measurements average over sites. A weaker check of sites, mostly against images of nitride alloys, passed with 9 of 10: in eight cases in GaN, AlN and diamond (four from one experiment) r²SCAN puts the solute on the observed side of the core, as its size alone would, and in GaN it picks the dislocation that gathers more Al, but not the one that gathers more Mg. Binding energies in other hosts, and the charge levels, are unchecked. In 15 repeats, a cell with 1.8 times the atoms changed r²SCAN's binding by 0.025 eV (3%) on average, and by up to 0.08 eV (20%) for a charged dopant in GaAs. In 5, a longer line changed it by 0.016 eV (1%) on average. In 29 random cases, two searches from different seeds, one twice as wide and neither with exchanges of atoms, gave main values within 0.05 eV in 25. For a vacancy and an interstitial in SiC they differed by 0.6 and 0.7 eV (19 and 66%). In 6 cases the energy at some charge differed by over 0.1 eV, so the other charges and the levels are less sure. On 67 bindings in 14 semiconductors, r²SCAN in VASP differed by 0.024 eV (2%) on average, and at most by 0.18 eV (43%), for Cu in InP. That leaves out five in which VASP ended in another spin state, and those in which it gave no value. In 58 tests of r²SCAN, PBEsol and RPBE on small cells, these settings gave forces within 0.5% of those at 600 eV with the default cores.", "doubts": ["Some of these results are doubtful; see the notes after them."], "charge": {"at_the_core": 1, "in_the_perfect_crystal": 1}, "binding_energy_eV": {"r²SCAN": 0.41, "HSE06": 0.37, "dielectric-dependent r²SCAN hybrid": 0.41}, "agreement": "All find attraction. They span 0.04 eV, or 10% of their mean size.", "by_charge": {"+3": {"r²SCAN at the core": "leaves holes in a band", "r²SCAN in the perfect crystal": "not calculated"}, "+1": {"r²SCAN at the core": "11 Si at 2.76–3.40 Å, 0.0 μB", "r²SCAN in the perfect crystal": "10 Si at 2.44–2.75 Å, 0.0 μB", "binding_eV": {"r²SCAN": 0.41, "HSE06": 0.37}}, "0": {"r²SCAN at the core": "leaves electrons in a band", "r²SCAN in the perfect crystal": "leaves electrons in a band"}, "−1": {"r²SCAN at the core": "leaves electrons in a band", "r²SCAN in the perfect crystal": "not calculated"}}, "charge_levels": {"about": "Transitions between the charges that count, in eV above the perfect crystal's valence edge, so with no shallow, hydrogen-like ones. HSE06 has only the charges that r²SCAN makes stable in or near its gap, at the core or in the crystal. The core's are given only within the window in which the clean core stays neutral, as judged by the clean array's bands and by opening a bond to trap two carriers.", "r²SCAN": {"crystal's_gap": 0.77, "in_the_perfect_crystal": "none found", "window": [0.21, 0.54], "at_the_core": "none found", "binding_eV_with_the_Fermi_level_at_the_window's_ends": [0.41, 0.41]}, "HSE06": {"crystal's_gap": 1.15, "in_the_perfect_crystal": "none found", "window": [0.23, 0.93], "at_the_core": "none found", "binding_eV_with_the_Fermi_level_at_the_window's_ends": [0.37, 0.37]}}, "by_place": {"about": "r²SCAN's binding at each unlike place that it relaxed, with the charge +1 there and in the perfect crystal. ", "columns": ["x from the core's middle (Å)", "y", "the clean site's volume (% over the crystal's)", "nearest atoms", "binding (eV)"], "rows": [[0.0, -1.2, 9.2, "11 Si at 2.76–3.40 Å", 0.41], [0.0, -0.3, 5.0, "13 Si at 2.79–3.29 Å", 0.39], [-2.0, -4.5, 10.6, "10 Si at 2.51–2.96 Å", 0.07], [4.4, -0.6, 4.6, "10 Si at 2.44–2.93 Å", 0.02]]}, "structures_in_r²SCAN": {"about": "Of the main states. Atoms are given in Å from the guest, with z along the line, and at the core y normal to {001}. The crystal's nearest neighbours are 2.36 Å apart. An interstitial's clean site is the six nearest atoms of the clean cell. A Löwdin charge depends on its basis, and suits only a comparison of the two places.", "clean_core": {"period_ang": 3.85, "in_7.70_ang_of_line": {"rings_of_3_4_5_or_7_atoms": {"5": 4, "7": 4}, "atoms_without_their_four_usual_neighbours": {}}, "shortest_and_longest_bonds_ang": {"Si–Si": [2.27, 2.56]}, "least_and_greatest_bond_angle_deg": [96, 129]}, "at_the_core": {"ang_from_the_core's_middle": 1.2, "side": "away from the extra half-plane (stretched)", "clean_site's_Voronoi_volume_percent_over_the_crystal's": 9.2, "electron's_potential_energy_at_the_clean_site_over_the_far_atoms'_eV": -0.26, "nearest_atoms": "11 Si at 2.76–3.40 Å", "host_atoms_that_moved_over_0.3_bonds": 0, "Lowdin_charge_e": 0.75, "moment_added_to_the_cell_muB": 0.0, "charge_correction_eV": 0.07, "atoms": ["Li 0.00 0.00 0.00", "Si -1.21 2.47 0.00", "Si 1.21 2.47 0.00", "Si 0.00 -1.96 1.95", "Si 0.00 -1.96 -1.95", "Si 2.69 0.67 0.00", "Si -2.69 0.67 0.00", "Si 2.28 -0.70 1.93", "Si 2.28 -0.70 -1.93", "Si -2.28 -0.70 1.93", "Si -2.28 -0.70 -1.93", "Si 0.00 -3.40 0.00"]}, "in_the_perfect_crystal": {"nearest_atoms": "10 Si at 2.44–2.75 Å", "host_atoms_that_moved_over_0.3_bonds": 0, "Lowdin_charge_e": 0.75, "moment_added_to_the_cell_muB": 0.0, "charge_correction_eV": 0.07, "atoms": ["Li 0.00 0.00 0.00", "Si 1.15 -0.81 -1.99", "Si 0.00 2.44 0.00", "Si -2.30 -0.81 0.00", "Si 1.15 -0.81 1.99", "Si -2.24 1.58 0.00", "Si 1.12 1.58 -1.94", "Si -1.12 -1.59 -1.94", "Si 1.12 1.58 1.94", "Si -1.12 -1.59 1.94", "Si 2.24 -1.59 0.00"]}}, "notes_on_the_results": {"doubts": ["So whatever happens over about 5 Å from a core may owe more to the cell than to a lone dislocation."]}, "run_times": ["r²SCAN relaxation of the host alone in the dipole's cell, with a search for lower electronic states, in our DFT code (560 atoms): 302 s on 32 vCPUs (AMD EPYC).", "a search of a defect's sites and shapes, with the learned potential PET-MAD, 2 runs (560 to 576 atoms): 196 to 334 s each on 16 vCPUs (AMD EPYC, Intel Xeon).", "r²SCAN relaxation of the defect in the dipole's cell, with a search for lower electronic states, in our DFT code, 8 runs (561 atoms): 25 to 48 s each on one H100.", "relaxations with a learned potential, and not DFT, 10 runs (561 to 577 atoms): 4 to 23 s each on one shared H100.", "HSE06 single point of the defect in the dipole's cell, with a search for lower electronic states, in our DFT code (561 atoms): 45 s on one H100.", "HSE06 single point of the host alone in the dipole's cell, with a search for lower electronic states, in our DFT code (560 atoms): 49 s on one H100.", "r²SCAN relaxation of carriers that the clean core traps, in the dipole's cell, with a search for lower electronic states, in our DFT code, 2 runs (560 atoms): 529 to 591 s each on 32 vCPUs (AMD EPYC).", "dielectric-dependent r²SCAN hybrid single point of the defect in the dipole's cell, with a search for lower electronic states, in our DFT code (561 atoms): 59 s on one H100.", "dielectric-dependent r²SCAN hybrid single point of the host alone in the dipole's cell, with a search for lower electronic states, in our DFT code (560 atoms): 56 s on one H200.", "r²SCAN relaxation of the host alone in the perfect supercell, with a search for lower electronic states, in our DFT code (576 atoms): 321 s on 32 vCPUs (AMD EPYC).", "r²SCAN relaxation of the defect in the perfect supercell, with a search for lower electronic states, in our DFT code, 2 runs (577 atoms): 25 to 32 s each on one H100.", "HSE06 single point of the defect in the perfect supercell, with a search for lower electronic states, in our DFT code (577 atoms): 47 s on one H100.", "HSE06 single point of the host alone in the perfect supercell, with a search for lower electronic states, in our DFT code (576 atoms): 47 s on one H100.", "dielectric-dependent r²SCAN hybrid single point of the defect in the perfect supercell, with a search for lower electronic states, in our DFT code (577 atoms): 60 s on one H100.", "dielectric-dependent r²SCAN hybrid single point of the host alone in the perfect supercell, with a search for lower electronic states, in our DFT code (576 atoms): 56 s on one H200."]}